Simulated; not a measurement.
{"formula": "CoFe2O4", "space_group": "Imma", "property": "relaxed structure and ground state", "method": {"name": "vdW-DF2", "program": "VASP 6.6.1", "in_general": "The crystal is relaxed with density functional theory in VASP, a plane-wave PAW code, using vdW-DF2, a nonlocal van der Waals functional, with spin. DFT starts from a learned potential's guess (PET-MAD or PET-OMat) where that lies near the starting structure, and from the starting structure too where the guess goes far. A few collinear magnetic orders are tried wherever a moment survives, and the relaxation keeps the starting symmetry unless such an order lowers it. All this is at 0 K, for perfectly ordered crystals, without zero-point energy, spin–orbit coupling or a Hubbard U. VASP gives the energies, forces and stresses, and our own optimiser moves the atoms and the cell, with the stress corrected for the finite cutoff.", "caveats": ["This functional's exchange is a GGA's, which makes a magnetic insulator's gap far too narrow, or closes it. In our test rev-vdW-DF2 gave NiCl₂ 1.0 eV, where HSE06 gave 4.2.", "The ground state's runs didn't search the filling of the open d or f shell, so a state of lower energy, perhaps with a gap, may have been missed.", "The real crystal is a cubic spinel that is mostly inverse, with Co and Fe mixed on the octahedral sites. This is an ordered model of the wholly inverse one, in Imma, whose a and b axes lie at 45° to the cube's."]}, "notes": ["This functional's exchange is a GGA's, which makes a magnetic insulator's gap far too narrow, or closes it. In our test rev-vdW-DF2 gave NiCl₂ 1.0 eV, where HSE06 gave 4.2."], "structure": {"cell": {"a": 5.926, "b": 6.013, "c": 8.45}, "sites": [["Co", "4a", 0, 0, 0], ["Fe", "4c", 0.25, 0.25, 0.25], ["Fe", "4e", 0, 0.25, 0.6283], ["O", "8h", 0, 0.008, 0.2413], ["O", "8i", 0.2264, 0.25, 0.008]], "relaxed_in": "vdW-DF2", "starting_structure": "a guess, made by putting its elements into the structure of NiFe2O4 from the Materials Project", "before_relaxation": {"space_group": "Imma", "cell": {"a": 5.936, "b": 5.939, "c": 8.341}, "sites": [["Co", "4a", 0, 0, 0], ["Fe", "4c", 0.25, 0.25, 0.25], ["Fe", "4e", 0, 0.25, 0.6225], ["O", "8h", 0, 0.0135, 0.2477], ["O", "8i", 0.2404, 0.25, 0.0084]]}}, "values": {"volume_Å3_per_atom": 10.75, "density_g_per_cm3": 5.18, "formation_energy_eV_per_atom": -1.473, "band_gap_eV": 0.0, "magnetic_order": "ferrimagnetic", "net_spin_moment_μB_per_formula_unit": 0.18, "largest_atomic_spin_moment_μB": 3.36}, "notes_on_the_results": {"notes": ["Relaxed CoFe₂O₄: space group Imma, 14 atoms in the primitive cell, 10.75 Å³ per atom, 5.18 g/cm³", "Neighbours: Co has 6 O (4 at 2.02 and 2 at 2.04 Å) [CoO₆ octahedron, angles 83 to 97°]. Fe1 has 6 O (2 at 2.05 and 4 at 2.08 Å) [FeO₆ octahedron, angles 85 to 95°]. Fe2 has 4 O (2 at 1.90 and 2 at 1.99 Å) [FeO₄ tetrahedron]. O1 has 3 Fe (1 at 1.90 and 2 at 2.08 Å) and 1 Co at 2.04 Å. O2 has 2 Fe at 1.99 and 2.05 Å and 2 Co at 2.02 Å. The shortest Fe–Fe distance is 2.96 Å, Co–Fe 2.99 Å and Co–Co 3.01 Å.", "Formation energy: −1.473 eV per atom, from ferromagnetic hcp Co (space group P6_3/mmc), ferromagnetic bcc Fe (space group Im-3m) and O₂ molecules.", "Magnetism: ferrimagnetic, with a net moment of 0.18 μB per formula unit (μ₀M = 0.027 T). Spins are parallel out to 2.96 Å, and opposed in all of the Fe1–Fe2 pairs at 3.51 Å and in all at 3.52 Å. The moments within atomic spheres, whose radii are about 0.4 of each atom's shortest bond and so grow with it, are Co 0.30, Fe1 3.36, Fe2 −3.20, O2 −0.03 μB.", "This is the lowest state found from 26 collinear starts (one more did not converge). On one structure close to the final one, rougher runs with fewer k-points give the states these energies in meV per Fe, by the share of pairs that are opposed: this order (none of Fe1–Fe1 at 2.96 Å, all of Fe1–Fe2 at 3.51 Å and all at 3.52 Å), −338; none of Fe1–Fe1 at 2.96 Å, all of Fe1–Fe2 at 3.51 Å and none at 3.52 Å, −235; all of Fe1–Fe1 at 2.96 Å, half of Fe1–Fe2 at 3.51 Å and half at 3.52 Å, −152; parallel, 0. With each relaxed and with the full k-points, this state lies 63 meV per Fe below parallel spins. The list leaves out further states, from −100 up.", "Band gap (vdW-DF2): none, so it is a metal. The density of states at the Fermi level, averaged over about 0.1 eV, is 0.44 per eV per atom. Its spin polarisation is 12%, in favour of the majority spin."]}, "run_times": {"this_calculation": ["The learned potential PET-OMat, first guess at the structure, which DFT may not use (14 atoms): 10 s on 4 vCPUs (Intel Xeon).", "VASP, vdW-DF2 single point, 25 runs (14 atoms): from 76 s (3×3×3 k-mesh, spin-polarised, light settings) to 65 min (108 k-points, spin-polarised, light settings) on 16 vCPUs, summing to 5.7 h.", "VASP, vdW-DF2 single point, 8 runs (28 atoms, spin-polarised, light settings): from 8.2 min (54 k-points) to 1.8 h (64 k-points) on 32 vCPUs, summing to 7.9 h.", "The learned potential PET-OMat, finite-difference Hessian to precondition DFT's relaxation, 8 runs: from 9 s to 17 s (both of those: 14 atoms) on 4 vCPUs, summing to 1.7 min.", "VASP, vdW-DF2 relaxation, 7 runs (14 atoms, 5×5×5 k-mesh, spin-polarised): from 26 min (6 steps) to 3.1 h (23 steps) on 16 vCPUs, summing to 11 h.", "VASP, vdW-DF2 relaxation (28 atoms, 72 k-points, spin-polarised, 11 steps): 4.7 h on 32 vCPUs (AMD EPYC).", "VASP, vdW-DF2 single point, with its SCF unconverged, 2 runs (14 atoms, 108 k-points, spin-polarised, light settings): 54 to 58 min each on 16 vCPUs.", "VASP, check of an input that wasn't run, unfinished: 2 s on 16 vCPUs (AMD EPYC).", "VASP, vdW-DF2 single point with band energies (14 atoms, 300 k-points, bands at 153 k-points, spin-polarised): 20 min on 16 vCPUs (AMD EPYC).", "Together these used 708 vCPU-hours."]}}